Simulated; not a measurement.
{"formula": "Sc2MgFeC", "space_group": "P4/mmm", "property": "relaxed structure and formation energy", "method": {"name": "r²SCAN", "program": "dft", "known_error": "On magnetic metals in our tests, it missed measured formation enthalpies by 0.08 eV per atom and volumes by 2% on average. Its competing phases and elements may have used any of our builds. Put on one zero, their energies agreed within 0.13 meV per atom in nine of ten, but about one magnetic run in fifty ended in another state."}, "notes": ["A learned potential took the relaxation's first steps, and DFT finished it. No distortion of lower symmetry was looked for, except any that an order of spins or orbitals brings, so the crystal may be unstable against one.", "The hull is built from a list of measured and predicted phases of these elements, in the same method. Most of those were relaxed by a learned potential and then loosely by DFT, which in a few left the potential's cell as it was.", "In our tests the cohesive energies of 22 transition metals missed by 0.4 eV per atom on average, and a compound carries its elements' errors in proportion.", "The states at the Fermi level are averaged over about 0.1 eV.", "Our list of phases has no other structure of this formula, so none was compared.", "r²SCAN puts the magnetic metals Cr, Fe and Co too low in energy beside many of their compounds, so one that has been made can seem unstable, most of all where that element is among its competing phases. In our tests, the formation energies of CoSb, Co₂P, Zr₂Co, HfCo₂, FeGe, FeSi and Cr₃Si lay about 0.1 to 0.2 eV per atom above measured ones, but those of Pt's alloys with Cr or Fe (CrPt₃, FePt, FePt₃ and Fe₃Pt) lay about as far below.", "r²SCAN can give a metal moments that are too large, or that the real one lacks, and can choose the wrong order."], "values": {"formation_energy_eV_per_atom": -0.268, "energy_above_hull_meV_per_atom": 96, "cohesive_energy_eV_per_atom": 4.68, "band_gap_eV": 0.0, "states_at_fermi_level_per_eV_per_atom": 0.32, "unenhanced_sommerfeld_coefficient_mJ_per_K2_per_mol_of_atoms": 0.75, "density_g_per_cm3": 3.71, "volume_Å3_per_atom": 16.28, "magnetic_order": "antiferromagnetic", "kind_of_order_is_decided_in_this_method": true, "net_moment_μB_per_formula_unit": 0.0, "dimensions_of_bonding": 3, "is_polar": false, "nearest_neighbours_Å": {"Fe–C": 1.87, "Sc–C": 2.33, "Sc–Mg": 2.99}, "neighbours": {"Sc": "2 C at 2.33 Å (180° apart), 4 Mg at 2.99 Å, 4 Fe at 2.99 Å and 4 Sc at 3.30 Å", "Mg": "8 Sc at 2.99 Å and 4 Fe at 3.30 Å", "Fe": "2 C at 1.87 Å (180° apart), 8 Sc at 2.99 Å and 4 Mg at 3.30 Å", "C": "2 Fe at 1.87 Å (180° apart) and 4 Sc at 2.33 Å [CFe₂Sc₄ octahedron]"}, "shortest_distances_of_other_pairs_Å": {"Mg–Mg": 3.75, "Fe–Fe": 3.75}, "lowest_mixture_of_other_formulas": [{"formula": "Sc4C3", "space_group": "I-43d", "share_of_atoms": 0.35, "formation_energy_eV_per_atom": -0.641, "structure_is_from": "the Materials Project"}, {"formula": "ScFe2", "space_group": "Fd-3m", "share_of_atoms": 0.3, "formation_energy_eV_per_atom": -0.164, "structure_is_from": "the Materials Project"}, {"formula": "Sc2MgC", "space_group": "R-3m", "share_of_atoms": 0.2, "formation_energy_eV_per_atom": -0.452, "structure_is_from": "Alexandria"}, {"formula": "Mg", "share_of_atoms": 0.15}], "energy_above_that_mixture_meV_per_atom": 96}, "structure": {"cell": {"a": 4.661, "c": 3.748}, "sites": [["Sc", "2e", 0, 0.5, 0.5], ["Mg", "1a", 0, 0, 0], ["Fe", "1c", 0.5, 0.5, 0], ["C", "1d", 0.5, 0.5, 0.5]], "relaxed_in": "r²SCAN", "before_relaxation": {"source": "a calculated one from the Alexandria database", "space_group": "P4/mmm", "cell": {"a": 4.643, "c": 3.698}, "sites": [["Sc", "2e", 0, 0.5, 0.5], ["Mg", "1a", 0, 0, 0], ["Fe", "1c", 0.5, 0.5, 0], ["C", "1d", 0.5, 0.5, 0.5]]}}, "notes_on_the_results": {"notes": ["The formation energy is relative to hcp Sc (ferromagnetic in r²SCAN, unlike the real metal; the moments lower that metal by about 40 meV per Sc atom), hcp Mg, ferromagnetic bcc Fe and graphite."]}, "run_times": {"relaxation_and_ground_state": ["The learned potential PET-OMat, first guess at the structure, which DFT may not use (5 atoms): 11 s on 4 vCPUs (AMD EPYC).", "r²SCAN single point, 27 runs: from 4 s (5 atoms, 588 k-points, light settings) to 28 s (10 atoms, 252 k-points, spin-polarised, light settings) on 4 vCPUs (AMD EPYC), summing to 6.0 min.", "r²SCAN single point, 9 runs (spin-polarised): from 12 s (20 atoms, 144 k-points, light settings) to 38 s (20 atoms, 384 k-points) on 16 vCPUs (AMD EPYC), summing to 2.8 min.", "r²SCAN relaxation, 4 runs (5 atoms, spin-polarised): from 19 s (448 k-points, 6 steps) to 22 s (432 k-points, 7 steps) on 4 vCPUs (AMD EPYC), summing to 83 s.", "r²SCAN relaxation, 5 runs (spin-polarised): from 13 s (10 atoms, 256 k-points, 5 steps) to 41 s (20 atoms, 120 k-points, 6 steps) on 16 vCPUs (AMD EPYC), summing to 2.2 min.", "r²SCAN single point with band energies (10 atoms, 768 k-points, bands at 145 k-points, spin-polarised): 21 s on 16 vCPUs (AMD EPYC).", "Together these used 1.9 vCPU-hours."]}}